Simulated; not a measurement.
{"formula": "Ba3Ce2(CO3)5F2", "space_group": "C2/m", "property": "a calculation that gave no result", "of": {"calculation": "a slab", "settings": {"faces": 3, "most_electrons": 3000, "hybrid_electrons": 1650, "states": true, "thickness": 12, "hybrid": true}, "face": "(2 0 -1)", "cut": "2 of 2"}, "method": {"name": "a slab, for the crystal as relaxed in r²SCAN+U (U = 1 eV on Ce)", "program": "dft"}, "notes": ["The remaining notes are on the crystal's structure and ground state.", "In our tests on UO₂, CeO₂ and CeF₃, the gap in r²SCAN+U was about 1 to 3 eV too narrow (against the measured gaps in Chen and Kaltsoyannis, J. Phys. Chem. C 126, 11426, 2022; Lukens et al., Chemical Science, 2023; and Itoh et al., Journal of Luminescence, 2009).", "r²SCAN+U can choose the wrong magnetic order, or give one to a crystal that really has none."], "caution": "The crystal's structure or ground state is in some doubt; see the notes after the results.", "structure": {"cell": {"a": 21.415, "b": 5.088, "c": 13.222, "beta": 94.74}, "sites": [["Ba", "2a", 0, 0, 0], ["Ba", "2d", 0, 0.5, 0.5], ["Ba", "4i", 0.1858, 0, 0.5952], ["Ba", "4i", 0.3076, 0, 0.8992], ["Ce", "4i", 0.1004, 0, 0.3148], ["Ce", "4i", 0.395, 0, 0.2116], ["C", "4i", 0.0411, 0, 0.7006], ["C", "4i", 0.15, 0, 0.9601], ["C", "4i", 0.2543, 0, 0.2243], ["C", "4i", 0.3392, 0, 0.598], ["C", "4i", 0.4516, 0, 0.8535], ["O", "4i", 0.0992, 0, 0.7344], ["O", "4i", 0.1943, 0, 0.2196], ["O", "4i", 0.2055, 0, 0.0032], ["O", "4i", 0.3976, 0, 0.6319], ["O", "4i", 0.4904, 0, 0.1139], ["O", "8j", 0.0121, 0.2188, 0.6869], ["O", "8j", 0.0781, 0.2809, 0.1593], ["O", "8j", 0.1208, 0.2186, 0.9413], ["O", "8j", 0.1893, 0.2799, 0.4158], ["O", "8j", 0.2149, 0.2829, 0.7757], ["F", "4i", 0.0727, 0, 0.4846], ["F", "4i", 0.3754, 0, 0.3876]], "relaxed_in": "r²SCAN+U (U = 1 eV on Ce)", "starting_structure": "a calculated one from the Materials Project"}, "ground_state": {"method": "r²SCAN+U", "program": "dft", "energy_above_hull_meV_per_atom": 1, "magnetic_order": "ferromagnetic", "kind_of_order_is_decided_in_this_method": false}, "notes_on_the_results": {"notes": ["The slab of (2 0 -1) gave no values. A run needed more time or memory than it was given.", "The remaining notes are on the crystal's structure and ground state.", "The magnetic order is undecided, since the lowest states are too close to rank with confidence."]}, "run_times": {"this_calculation": ["The learned potential PET-OMat, first guess at the structure, which DFT may not use (54 atoms): 16 s on 4 vCPUs (Intel Xeon).", "The learned potential PET-OMat, screening and relaxations of candidate slabs, 5 runs: from 7 s (at most 96 atoms) to 20 min (at most 200 atoms, 10 faces) on 16 vCPUs (AMD EPYC), summing to 31 min.", "r²SCAN+U single point (108 atoms, 8 k-points, spin-polarised, cell with vacuum): 24 min on 32 vCPUs (Intel Xeon).", "r²SCAN+U single point, 4 runs (spin-polarised): from 73 s (54 atoms, 8 k-points, cell with vacuum) to 16 min (108 atoms, 8 k-points, cell with vacuum) on 16 vCPUs, summing to 25 min.", "r²SCAN+U relaxation in a fixed cell, 3 runs (spin-polarised): from 9.3 min (54 atoms, 16 k-points, 7 steps) to 2.4 h (108 atoms, 8 k-points, cell with vacuum, 12 steps) on 16 vCPUs, summing to 3.0 h.", "r²SCAN+U single point with band energies (108 atoms, 8 k-points, bands at 22 k-points, spin-polarised, cell with vacuum): 23 min on 32 vCPUs (Intel Xeon).", "r²SCAN+U single point with band energies (54 atoms, 10 k-points, bands at 1 k-point, spin-polarised): 52 s on 16 vCPUs (AMD EPYC).", "HSE06 single point with band energies (54 atoms, 10 k-points, bands at 3 k-points, spin-polarised): 47 min on 32 vCPUs (Intel Xeon).", "HSE06 single point (54 atoms, 6 k-points, spin-polarised, cell with vacuum): 4.3 h on 16 vCPUs (Intel Xeon).", "r²SCAN+U single point, with its SCF unconverged, 6 runs (spin-polarised, cell with vacuum): from 72 min to 4.4 h (both of those: 162 atoms, 8 k-points) on 32 vCPUs, summing to 18 h.", "r²SCAN+U single point, out of memory, 3 runs (spin-polarised, cell with vacuum): from 14 s (216 atoms, 4 k-points) to 19 s (162 atoms, 8 k-points) on 32 vCPUs (Intel Xeon), summing to 48 s.", "Together these used 752 vCPU-hours."]}}